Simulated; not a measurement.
{"formula": "Rb2GeBr6", "space_group": "Fm-3m", "property": "orbital make-up of the electronic states", "method": {"name": "r²SCAN+rVV10, with Löwdin's projections of the states", "program": "our DFT code", "known_error": "In our tests on 61 crystals, our DFT code and VASP agreed within 0.05 eV on a centre and 1 point on a share nine times in ten, but another choice of orbitals often changes a share by 10 to 60% of itself, and typically moves a centre by 0.1 eV, or by 0.3 for an early metal's d and 0.7 for a metal's p."}, "notes": ["Our DFT code projects the states on free atoms' orbitals, made orthogonal by Löwdin's method, and our own script averages over energy, so counts and shares are approximate.", "A shell's centre is the mean energy of the middle 80% of its filled states, over all its element's atoms, and its marks are the means around their 10% and 90% points. Its count includes its share of the bonds, so a formally empty shell has one too.", "Energies are from the valence-band top, and states are counted down to −17 eV. A shell may have gaps between its marks, so its centre is a mean and needn't be a level. Weight in a distant band can pull a mark far out, and the centre too.", "The shares of the highest filled and the lowest empty state are means over any states that are degenerate with them. Those within 0.3 eV can differ, since a flatter band nearby can outweigh that state.", "The rest of the states lies in shells that aren't named, such as most elements' outer s, or in no orbital, as between the atoms. Most metals' empty p shells aren't projected on, so their neighbours' counts and shares take in part of that weight.", "These states are calculated without spin–orbit coupling, which would split Br 4p and Rb 4p."], "caution": "The crystal's structure or ground state is in some doubt; see the notes after the results.", "structure": {"cell": {"a": 10.384}, "sites": [["Rb", "8c", 0.25, 0.25, 0.25], ["Ge", "4a", 0, 0, 0], ["Br", "24e", 0.2398, 0, 0]], "relaxed_in": "r²SCAN+rVV10", "starting_structure": "a calculated one from the Alexandria database"}, "values": {"filled_shells": {"Rb 4p": {"electrons_per_atom": 6.0, "centre_eV": -9.32, "lower_mark_eV": -9.4, "upper_mark_eV": -9.3}, "Ge 4s": {"electrons_per_atom": 1.3, "centre_eV": -8.81, "lower_mark_eV": -15.0, "upper_mark_eV": -7.6}, "Ge 4p": {"electrons_per_atom": 2.1, "centre_eV": null, "lower_mark_eV": null, "upper_mark_eV": -3.3}, "Br 4p": {"electrons_per_atom": 5.4, "centre_eV": -1.52, "lower_mark_eV": -3.7, "upper_mark_eV": -0.4}}, "shares_within_0.3_eV_of_the_valence_band_top_percent": {"Br 4p": 99}, "shares_within_0.3_eV_of_the_conduction_band_bottom_percent": {"Br 4p": 59, "Ge 4s": 34, "Ge 4p": 1, "the rest": 7}, "shares_of_the_highest_filled_state_percent": {"Br 4p": 100}, "shares_of_the_lowest_empty_state_percent": {"Br 4p": 57, "Ge 4s": 35, "the rest": 8}}, "ground_state": {"method": "r²SCAN+rVV10", "program": "our DFT code", "energy_above_hull_meV_per_atom": 0, "magnetic_order": "none"}, "notes_on_the_results": {"notes": ["Part of Ge 4p lies far down, among the s bands, which pull its lower mark down to −14.1 eV, and can pull its centre too, which comes out at −6.15 eV, so neither is given as a value.", "The highest energy at which Rb 4p holds most of the states is −9.28 eV, and the next band begins 1.30 eV above that.", "The remaining notes are on the crystal's structure and ground state.", "At its size, the gap in r²SCAN+rVV10 is typically 20 to 40% too narrow, by our tests, and can be under half the real one."]}, "run_times": {"this_property": ["Our DFT code, r²SCAN+rVV10 single point with density of states (9 atoms, 5×5×5 k-mesh, 10×10×10 k-mesh for the density of states): 11 s on 16 vCPUs (Intel Xeon)."]}}